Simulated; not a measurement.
{"formula": "Y2SnGe2", "space_group": "P4/mbm", "property": "relaxed structure and formation energy", "method": {"name": "r²SCAN", "program": "dft", "known_error": "On alloys and other crystals with few anions or none in our tests, it missed measured formation enthalpies by 0.05 eV per atom and volumes by 1.5% on average. Its competing phases and elements may have used any of our builds. Put on one zero, their energies agreed within 0.13 meV per atom in nine of ten, but about one magnetic run in fifty ended in another state."}, "notes": ["A learned potential took the relaxation's first steps, and DFT finished it. No distortion of lower symmetry was looked for, except any that an order of spins or orbitals brings, so the crystal may be unstable against one.", "The values with spin–orbit coupling rest on a further run, with no atom moved. All the others leave it out.", "The hull is built from a list of measured and predicted phases of these elements, in the same method. Most of those were relaxed by a learned potential and then loosely by DFT, which in a few left the potential's cell as it was.", "In our tests the cohesive energies of 22 transition metals missed by 0.4 eV per atom on average, and a compound carries its elements' errors in proportion.", "The states at the Fermi level are averaged over about 0.1 eV.", "The formation energy is relative to hcp Y (ferromagnetic in r²SCAN, unlike the real metal; the moments lower that metal by about 40 meV per Y atom), grey Sn and diamond Ge.", "Our list of phases has no other structure of this formula, so none was compared.", "r²SCAN puts grey tin, the reference for Sn, about 0.1 eV per atom too far below white tin, the metal (against the real difference in Mehl et al., arXiv:2010.07168). So a metal's formation energy can be about 0.1 eV too high for each Sn atom, as our fit to measured intermetallics also finds, with a wide scatter. That changes its energy above the hull only where elemental Sn is a competing phase."], "caution": "Some of these results are doubtful; see the notes after them.", "values": {"formation_energy_eV_per_atom": -0.773, "energy_above_hull_meV_per_atom": 27, "cohesive_energy_eV_per_atom": 4.63, "band_gap_eV": 0.0, "states_at_fermi_level_per_eV_per_atom": 0.38, "unenhanced_sommerfeld_coefficient_mJ_per_K2_per_mol_of_atoms": 0.9, "density_g_per_cm3": 6.31, "volume_Å3_per_atom": 23.25, "magnetic_order": "none", "formation_energy_with_spin_orbit_eV_per_atom": -0.773, "band_gap_with_spin_orbit_eV": 0.0, "states_at_fermi_level_with_spin_orbit_per_eV_per_atom": 0.38, "dimensions_of_bonding": 3, "is_polar": false, "nearest_neighbours_Å": {"Ge–Ge": 2.52, "Sn–Ge": 2.96, "Y–Ge": 2.98}, "neighbours": {"Y": "6 Ge (2 at 2.98 and 4 at 3.09 Å) and 4 Sn at 3.45 Å", "Sn": "4 Ge at 2.96 Å and 8 Y at 3.45 Å", "Ge": "1 Ge at 2.52 Å, 2 Sn at 2.96 Å and 6 Y (2 at 2.98 and 4 at 3.09 Å)"}, "shortest_distances_of_other_pairs_Å": {"Y–Y": 3.78}, "lowest_mixture_of_other_formulas": [{"formula": "Y2Ge3", "space_group": "Fmmm", "share_of_atoms": 0.5, "formation_energy_eV_per_atom": -0.826, "structure_is_from": "our own calculations"}, {"formula": "YSn2", "space_group": "Cmcm", "share_of_atoms": 0.3, "formation_energy_eV_per_atom": -0.639, "structure_is_from": "the Materials Project"}, {"formula": "YGe", "space_group": "Cmcm", "share_of_atoms": 0.2, "formation_energy_eV_per_atom": -0.977, "structure_is_from": "the Materials Project"}], "energy_above_that_mixture_meV_per_atom": 27}, "structure": {"cell": {"a": 7.439, "c": 4.201}, "sites": [["Y", "4g", 0.1797, 0.6797, 0], ["Sn", "2b", 0, 0, 0.5], ["Ge", "4h", 0.3801, 0.8801, 0.5]], "relaxed_in": "r²SCAN", "before_relaxation": {"source": "a calculated one from the Alexandria database", "space_group": "P4/mbm", "cell": {"a": 7.493, "c": 4.198}, "sites": [["Y", "4g", 0.1788, 0.6788, 0], ["Sn", "2b", 0, 0, 0.5], ["Ge", "4h", 0.3793, 0.8793, 0.5]]}}, "notes_on_the_results": {"notes": ["In a separate calculation of its elastic constants at 0 K, a strain lowered the structure's energy, so it came out mechanically unstable. These values are for it undistorted.", "No lower state came from starting with parallel spins."]}, "run_times": {"relaxation_and_ground_state": ["The learned potential PET-MAD, first guess at the structure, which DFT may not use (10 atoms): 11 s on 4 vCPUs (AMD EPYC).", "r²SCAN single point, 5 runs (10 atoms): from 8 s (160 k-points, light settings) to 16 s (384 k-points) on 4 vCPUs (AMD EPYC), summing to 67 s.", "r²SCAN relaxation (10 atoms, 160 k-points, 4 steps): 16 s on 4 vCPUs (AMD EPYC).", "r²SCAN relaxation (10 atoms, 384 k-points, 4 steps): 10 s on 16 vCPUs (AMD EPYC).", "r²SCAN single point with band energies (10 atoms, 192 k-points, bands at 118 k-points): 9 s on 16 vCPUs (AMD EPYC).", "r²SCAN single point with density of states (10 atoms, 108 k-points, 864-point k-mesh for the density of states): 21 s on 4 vCPUs (AMD EPYC).", "r²SCAN+SOC single point with density of states (10 atoms, 108 k-points, 864-point k-mesh for the density of states): 24 s on 16 vCPUs (AMD EPYC).", "Together these used 19 vCPU-minutes."]}}